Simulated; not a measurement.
{"formula": "Rh2AgB", "space_group": "R-3m", "property": "optical response and colour of a metal", "method": {"name": "r²SCAN", "program": "dft", "known_error": "In our tests on 21 metals, its reflectance near 633 nm missed the measured one by 4 percentage points in the median, but by 19 to 28 in copper, TiN and AuAl₂, and in an earlier test by 38 in VN."}, "notes": ["The spectrum is that of independent particles, without local fields or spin–orbit coupling. The free electrons' damping isn't calculated, but taken as 0.1 eV. The transitions between bands are smeared by 0.1 eV, and their lifetimes, which would smooth peaks and dips, are left out.", "A reflectance is a flat surface's at normal incidence, and the colour is that of its mirror reflection in daylight. They and ε are means over polarisations. The film is free-standing and has that mean ε, and the sunlight is AM1.5G. The sphere is far smaller than the wavelength, and a value for a range is a mean over photon energy.", "r²SCAN puts the filled d bands of Ag too high, so any transitions from them begin too low, in a true metal by some tenths of an eV.", "The lowest plasmon is taken as the first energy at which ε₁ rises through zero with an ε₂ under 2, or under 5 if that zero is sharp. The strongest peak of energy loss can lie far higher. Over 8 eV ε₁ often grazes zero, so the plasmon can be many eV wide, and another zero could have counted. Its energy hasn't been tested against measurement."], "structure": {"cell": {"a": 2.851, "c": 22.196}, "sites": [["Rh", "6c", 0, 0, 0.2261], ["Ag", "3a", 0, 0, 0], ["B", "3b", 0, 0, 0.5]], "relaxed_in": "r²SCAN", "starting_structure": "a calculated one from the Alexandria database"}, "values": {"unscreened_plasma_energy_of_free_electrons_eV": 6.36, "least_unscreened_plasma_energy_over_polarisations_eV": 5.88, "polarisation_of_plasmon_and_onset": "across c", "lowest_plasmon_eV": 12.21, "interband_onset_eV": null, "reflectance_percent": {"450 nm": 50, "550 nm": 53, "633 nm": 57, "650 nm": 59}, "permittivity_at_633_nm": {"ε1": -5.7, "ε2": 14}, "interband_ε2": {"0.5 eV": 56, "0.75 eV": 35, "1 eV": 25, "1.25 eV": 20, "1.5 eV": 17, "2 eV": 13, "3 eV": 11, "5 eV": 6.5}, "plasmonic_quality_−ε1/ε2_at_633_nm": 0.41, "colour_CIELAB": {"L*": 78, "a*": 1, "b*": 4, "C*": 4}, "sunlight_absorbed_by_an_opaque_piece_percent": 34, "daylight_through_a_10_nm_film_percent": 31, "width_of_hyperbolic_range_eV": 0.0, "absorption_of_a_small_sphere_in_water_um2_per_um3": {"400 to 700 nm": 20, "700 to 1350 nm": 5.1}, "mean_interband_ε2_from_800_to_2500_nm": 28}, "ground_state": {"method": "r²SCAN", "program": "dft", "energy_above_hull_meV_per_atom": 87, "magnetic_order": "none"}, "notes_on_the_results": {"notes": ["The free electrons' plasma energy is 6.36 eV (6.6 across c and 5.9 along c). The plasmon is given for light polarised across c, where the crystal conducts best. That polarisation's ε₁ first rises through zero at 3.08 eV, but with an ε₂ of 11 that is too damped to count as a plasmon. The lowest zero that is sharp, or has little loss, is the plasmon at 12.21 eV.", "Up to 8 eV, the mean ε₂ of the transitions between bands has a local peak of 6.7 at 7.0 eV. For light polarised across c, the ε₂ of the transitions between bands is already over 1 at 0.3 eV, the lowest energy that is looked at, so no onset is given. A clear window, in which it stays under 1 just above the plasmon, is looked for only where the plasmon lies under 5 eV.", "At 633 nm, depending on the polarisation, it reflects 56% across c and 60% along c, a contrast of 4 points.", "The absorption of a small sphere of it in water has no strong, clear peak between 0.5 and 5 eV, but rises to 70 μm² per μm³ by 5 eV. The sphere's plasmon needs ε₁ near −3.5 and a small ε₂.", "From 4.92 eV to 5.77 eV, ε₁ is negative for one polarisation and positive for another, and that is the widest of several such stretches. But to count as hyperbolic it has to be larger in size than ε₂ in both, and no such range is 0.05 eV wide. Within that stretch it comes nearest at 5.31 eV, where ε is −1.6 + 6.0i across c and 1.2 + 4.6i along c."]}, "run_times": {"this_property": ["r²SCAN single point with independent-particle optics (4 atoms, 1,250 k-points, 625-point k-mesh for the optics, 58 bands, k·p interpolation between the k-points): 40 s on 4 vCPUs (Intel Xeon)."]}}